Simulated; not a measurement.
{"formula": "GaAs", "space_group": "F-43m", "property": "point defect", "of": {"defect": "Mg on Ga's site"}, "method": {"name": "HSE06 supercell at one k-point, with the atoms relaxed from where r²SCAN left them after a search in PBEsol, and corrected for its size, with r²SCAN's changes of energy in a larger supercell of 128 atoms", "program": "VASP 6.6.1, with our DFT code for the band gap and the permittivities, and pydefect 0.10.1 for the correction", "known_error": "Only two deep acceptors' levels were checked, which were 0.06 and 0.13 eV deeper than measured; those tests had no larger supercell and no relaxation in the hybrid."}, "notes": ["Charges from +1 to −1 were calculated, in a supercell of 54 atoms whose images lie 12.0 Å apart. There, at one mean-value k-point, away from Γ, VASP relaxed six defect structures with PBEsol, and then, with r²SCAN, the best at each charge that the defect held. A relaxation stops, often at its first step in the second functional, once it is predicted to gain under 4 meV more in the first or 8 meV in the second, and that gain is counted. One that runs out of steps may have up to 50 meV left. The size correction (after Kumagai and Oba) uses a static permittivity of 13.6.", "Only the nearest neighbours are listed, so longer bonds may be left out.", "A shallow level's depth isn't the hybrid's own, since the model takes its mass and permittivity from the study in r²SCAN."], "caution": "Some of these results are doubtful; see the notes after them.", "values": {"host_band_gap_eV": 1.35, "stable_charges": [0, -1], "transition_levels": [{"charges": "0/-1", "above_valence_band_eV": 0.03, "below_conduction_band_eV": 1.32, "kind": "shallow acceptor"}]}, "measured": ["Measured on GaAs (F-43m): defect level above the valence band 0.03 eV (for Mg, simple acceptor).", "Measured on GaAs (F-43m): defect level above the valence band 0.028 eV (for Mg, shallow acceptor).", "Measured on GaAs (zincblende, F-43m): defect level above the valence band 0.028 eV (for Mg, acceptor).", "Measured on GaAs (zincblende, F-43m): defect level above the valence band 0.028 eV (for Mg, acceptor, Ga site)."], "structure": {"cell": {"a": 5.666}, "sites": [["Ga", "4a", 0, 0, 0], ["As", "4c", 0.25, 0.25, 0.25]], "relaxed_in": "r²SCAN", "starting_structure": "a measured one from the Crystallography Open Database"}, "ground_state": {"method": "r²SCAN", "program": "our DFT code", "energy_above_hull_meV_per_atom": 0, "magnetic_order": "none"}, "notes_on_the_results": {"notes": ["VASP then relaxed the perfect cell and two of the defect's structures in HSE06, on the same lattice. The perfect cell's atoms hardly moved. The valence-band top is the perfect cell's highest level, moved by r²SCAN's step from its k-point to the true top, and the gap of 1.4 eV is HSE06's by our DFT code.", "With r²SCAN, VASP also relaxed the states that are stable or nearly so in a larger supercell, of 128 atoms whose images lie 16.0 Å apart, and corrected them likewise. That changed their energies by −0.05 eV at −1. HSE06 wasn't run in that cell, and its energies at those charges are given the same changes.", "As the Fermi level rises through the gap, the defect's charge goes from 0 to −1. (0/−1) is shallow: no deeper state of its hole was found, and a hydrogen-like model with a calculated band mass of 0.41 free-electron masses binds it by roughly 0.031 eV. No positive state was found to be stable in the gap.", "Counting from the valence-band top, the study from r²SCAN's energies, in the same gap, has (0/−1) shallow, about 0.031 eV from the valence-band top by a hydrogen-like model.", "At a charge of −1, it has 4 As at 2.51 Å, where Ga had 4 As at 2.45 Å.", "In HSE06 some of the charge is in a band at a charge of 0, so that state is left out.", "The defect's own relaxation in HSE06 gained 0.00 eV at −1.", "These further numbers aren't settled. A state at a charge of 0 isn't counted, since some of the charge is in a band. If it is counted, then by HSE06's own states, at 0 and −1, (0/−1) lies 0.12 eV above the valence-band top. The energy of so spread a hole depends on the cell. At its one k-point, the perfect crystal's highest filled level lies 0.14 eV below the valence-band top, and the hole gains up to 0.11 eV by exchange with itself.", "The remaining notes are on the crystal's structure and ground state.", "At its size, the gap in r²SCAN is typically 20 to 40% too narrow, by our tests, and can be under half the real one."]}, "run_times": {"this_property": ["Our DFT code, r²SCAN single point (2 atoms, 6×6×6 k-mesh): 3 s on 4 vCPUs (AMD EPYC).", "Our DFT code, HSE06 single point with band energies (2 atoms, 7×7×7 k-mesh, bands at 1 k-point): 8 s on 16 vCPUs (AMD EPYC).", "Our DFT code, r²SCAN single point with band energies (2 atoms, 7×7×7 k-mesh, bands at 4 k-points): 4 s on 4 vCPUs (AMD EPYC).", "Our DFT code, r²SCAN DFPT Γ-point phonons, permittivity and Born charges with their ground state (2 atoms, 8×8×8 k-mesh, 8×8×8 k-mesh for the density and further k-points of its own for the field's response): 16 s on 4 vCPUs (Intel Xeon).", "pydefect, finite-size charge corrections, 7 runs: 2 to 3 s each on 4 vCPUs (AMD EPYC), summing to 15 s.", "Its runs, timed or not, include those on the perfect crystal, and the semilocal search for the defect's structures."]}}